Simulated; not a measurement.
{"formula": "ZrTi2N4", "space_group": "Cmcm", "property": "Seebeck coefficient against doping and temperature", "of": {"carriers": "electrons"}, "method": {"name": "Boltzmann equation at a constant relaxation time, on HSE06's bands with spin–orbit coupling, as our own script fitted them to its levels and r²SCAN's", "program": "The DFT code and BoltzTraP2 26.3.1", "known_error": "In our tests on five undoped semimetals at 300 K, it had the wrong sign in two, and missed the measured coefficients by 8 to 79 μV/K, while it gave another, Fe₂VAl, a false gap of about 1 eV. In later tests with the DFT code on ScAs and WSi₂, whose bands overlap by over 1 eV, it had the right signs, and missed their small coefficients by up to 7 μV/K. Our only test on a doped crystal whose bands overlap by over 0.1 eV in r²SCAN was Cu₃SbSe₄, which is really a semiconductor, and there it missed measured coefficients by up to 370 μV/K. Our checks add no k-points between the lines that a note describes, so a value can occasionally be off by several times what they show, above all where many bands cross near an edge, as in a supercell."}, "notes": ["Each mass is that of one parabolic band with as many electrons and the same conductivity or Seebeck coefficient. Those are of the electrons alone, and count the undoped crystal's own among them.", "The values without an axis are for grains of all orientations side by side.", "While one sign of carrier conducts, the coefficient depends on how the relaxation time changes with energy, and not on its length. The second set of values has scattering in proportion to the density of states, which in doped crystals missed measurements by more, nearly always falling short, and sometimes had the wrong sign. Among undoped semimetals it had the measured sign in CoSi, NbP, NbAs, TaAs and ScAs, but on r²SCAN's bands not in Fe₂VAl.", "Doping only moves the Fermi level in the static crystal's bands, which is crude at 10²¹ per cm³. Phonon drag and polarons are left out, and whether the crystal can be so doped or so heated isn't calculated."], "caution": "Some of these results are doubtful; see the notes after them.", "values": {"net_doping_per_cm3": [1e+18, 1e+19, 1e+20, 1e+21], "seebeck_coefficient_microvolt_per_K": {"300 K": [-4, -5, -19, -17], "600 K": [-6, -9, -30, -35], "900 K": [-7, -10, -31, -52]}, "seebeck_coefficient_with_scattering_by_density_of_states_microvolt_per_K": {"300 K": [-33, -34, -49, -5], "600 K": [-49, -51, -62, -12], "900 K": [-54, -55, -62, -20]}, "seebeck_coefficient_by_axis_microvolt_per_K": {"a": {"300 K": [-46, -46, -44, -20], "600 K": [-69, -70, -75, -39], "900 K": [-77, -79, -87, -59]}, "b": {"300 K": [-11, -13, -31, -18], "600 K": [-21, -24, -49, -36], "900 K": [-22, -25, -51, -52]}, "c": {"300 K": [27, 26, 11, null], "600 K": [42, 40, 20, -23], "900 K": [50, 49, 30, -34]}}, "conductivity_over_relaxation_time_1e18_per_ohm_m_s": {"300 K": [10, 10, 11, 44], "600 K": [12, 12, 13, 44], "900 K": [15, 15, 16, 44]}, "conductivity_over_relaxation_time_by_axis_1e18_per_ohm_m_s": {"a": {"300 K": [9.9, 10, 13, 67], "600 K": [12, 12, 15, 67], "900 K": [15, 15, 18, 67]}, "b": {"300 K": [5.2, 5.3, 5.9, 34], "600 K": [6.7, 6.8, 7.5, 34], "900 K": [8.9, 9.0, 9.7, 33]}, "c": {"300 K": [15, 15, 14, 32], "600 K": [18, 17, 16, 31], "900 K": [21, 20, 19, 31]}}, "undoped_seebeck_coefficient_microvolt_per_K": {"300 K": -3, "600 K": -6, "900 K": -7}, "undoped_seebeck_coefficient_with_scattering_by_density_of_states_microvolt_per_K": {"300 K": -32, "600 K": -49, "900 K": -54}, "undoped_seebeck_coefficient_by_axis_microvolt_per_K": {"a": {"300 K": -46, "600 K": -69, "900 K": -77}, "b": {"300 K": -11, "600 K": -21, "900 K": -22}, "c": {"300 K": 27, "600 K": 42, "900 K": 51}}, "undoped_conductivity_over_relaxation_time_1e18_per_ohm_m_s": {"300 K": 10, "600 K": 12, "900 K": 15}, "undoped_conductivity_over_relaxation_time_by_axis_1e18_per_ohm_m_s": {"a": {"300 K": 9.9, "600 K": 12, "900 K": 15}, "b": {"300 K": 5.2, "600 K": 6.7, "900 K": 8.9}, "c": {"300 K": 15, "600 K": 18, "900 K": 21}}, "undoped_carriers_of_each_sign_per_cm3": {"300 K": 1e+20, "600 K": 1.3e+20, "900 K": 1.7e+20}, "fermi_level_above_the_conduction_band_bottom_eV": {"300 K": [0.11, 0.12, 0.15, 0.55], "600 K": [0.12, 0.12, 0.16, 0.55], "900 K": [0.13, 0.13, 0.17, 0.54]}, "conductivity_mass_in_electron_masses": {"300 K": [0.48, 0.49, 0.5, 0.64], "600 K": [0.51, 0.51, 0.52, 0.64], "900 K": [0.53, 0.53, 0.54, 0.65]}, "seebeck_mass_in_electron_masses": {"300 K": [0.59, 0.58, 0.57, 0.56], "600 K": [0.58, 0.58, 0.57, 0.58], "900 K": [0.57, 0.57, 0.57, 0.59]}, "highest_power_factor_over_relaxation_time_1e10_W_per_m_K2_s": {"300 K": 2.0, "600 K": 6.1, "900 K": 12}, "doping_at_that_power_factor_per_cm3": {"300 K": 3e+20, "600 K": 5e+20, "900 K": 8e+20}, "seebeck_coefficient_at_that_power_factor_microvolt_per_K": {"300 K": -33, "600 K": -50, "900 K": -58}, "overlap_of_these_bands_eV": 0.21}, "structure": {"cell": {"a": 2.979, "b": 9.775, "c": 9.973}, "sites": [["Zr", "4c", 0, 0.1143, 0.25], ["Ti", "8f", 0, 0.3679, 0.0696], ["N", "4a", 0, 0, 0], ["N", "4c", 0, 0.4573, 0.25], ["N", "8f", 0, 0.2681, 0.6177]], "relaxed_in": "r²SCAN", "starting_structure": "a calculated one from the Alexandria database"}, "ground_state": {"method": "r²SCAN", "program": "dft", "energy_above_hull_meV_per_atom": 12, "magnetic_order": "none"}, "notes_on_the_results": {"notes": ["The bands are r²SCAN's, corrected by a fit to HSE06's own levels at 60 k-points. Near the edges the fit misses a point that is left out of it by about 16 meV, on average.", "The bands have an overlap of 0.21 eV, against an overlap of 0.47 eV in r²SCAN with spin–orbit coupling. A narrow gap or an overlap can change much with the method, and these results with it. HSE06 was made self-consistent on a thin k-mesh, which can widen a narrow gap by about 0.05 eV.", "Within 0.3 eV of their bottom, the conduction bands have minima at a point near k = (0, 0.8, 0) (2 valleys). Here k is in the reciprocal axes of the conventional cell. Valleys with a barrier of under 15 meV between them count as one. Where two bands cross, the interpolation can make the crossing look like a valley.", "The sums count the calculated bands' states within 1.2 eV of the band edges, with BoltzTraP2's limit on the Fermi function's argument (fd._FD_XMAX) set to 60. For the second set, our script finds the mean squared velocity at each energy in bins of 0.005 meV, on up to eight randomly shifted k-meshes.", "BoltzTraP2 interpolated the bands from 1,175 k-points that symmetry leaves distinct, and misses further points near the edges by about 1 meV. The crystal's lattice planes lie up to 10.0 Å apart, so each k-point near a band edge was put on a line of 12 across the zone, at right angles to those planes. As a check, the sums were repeated with lines of half as many, and with a Fourier series that is smoother from one line to the next, and on a coarser mesh of the interpolated bands, each time with other random shifts. That changes the given tables of Seebeck coefficients and conductivities by 5% or less, with a coefficient's size taken as at least 86 μV/K and at most 500. Any that it changes by over 5%, or doesn't give, is null, as is an axis's coefficient wherever its conductivity is. So is any mass or power factor that rests on one, or itself changes by over 10%, or whose best doping isn't settled.", "If the real crystal has a gap, even HSE06 may leave it too narrow or closed, since the structure was relaxed without one, which can move the bonds that set it.", "The undoped crystal's own electrons and holes change the coefficient by 10 μV/K or more up to 10²⁰ per cm³ at 300 K, up to 10²⁰ at 600 K and up to 10²⁰ at 900 K, and the second set's often at heavier doping and lower temperature too. Those values hang on the overlap, and on giving electrons and holes the same relaxation time.", "The undoped values hang on the overlap, and the coefficient above all on the assumption that electrons and holes have the same relaxation time.", "The highest power factor is sought among the dopings of 10¹⁷ to 10²¹ per cm³ that give the coefficient the carriers' own sign, and leave the Fermi level within 0.5 eV of the overlap. At 300, 600 and 900 K its coefficient is under 100 μV/K in size, so the carriers' own conduction of heat would leave a poor thermoelectric.", "The remaining notes are on the crystal's structure and ground state.", "The ground state's bands, in r²SCAN, touch or overlap only slightly, and that functional can close a real gap."]}, "run_times": {"this_property": ["r²SCAN+SOC single point with band energies, 10 runs (14 atoms, 450 k-points): from 24 s (bands at 11 k-points) to 1.8 min (bands at 125 k-points) on 16 vCPUs (Intel Xeon), summing to 9.2 min.", "Gaussian-process model of a hybrid's correction to the bands, 4 runs: 1 to 2 s each on 4 vCPUs (AMD EPYC), summing to 5 s.", "HSE06+SOC single point with band energies, 3 runs (14 atoms, 24 k-points, light settings): from 92 s (bands at 19 k-points) to 2.3 min (bands at 15 k-points) on 16 vCPUs (Intel Xeon), summing to 6.0 min.", "r²SCAN+SOC single point with band energies, 6 runs (14 atoms, 450 k-points): from 43 s (bands at 115 k-points) to 6.4 min (bands at 116 k-points) on 16 vCPUs (Intel Xeon), summing to 14 min.", "BoltzTraP2, band interpolation and Boltzmann transport, 4 runs (14 atoms, 7 bands): from 41 s to 89 s (both of those: 1,175 irreducible k-points) on 4 vCPUs (AMD EPYC), summing to 4.9 min.", "BoltzTraP2, band interpolation and search for valleys (14 atoms, 7 bands, 488 irreducible k-points): 24 s on 4 vCPUs (AMD EPYC).", "Together these used 8.0 vCPU-hours."]}}